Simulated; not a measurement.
{"series": "A molecule breaks one of a surface atom's bonds (the etchant: H₂O; the proton's relay: H₂O; the atom's end groups: Br; the atom's bonds to the solid: 3; the kind of bond: an end group's)", "what_changes": "the surface and its site", "about": "These values are gathered from the members' own records, and the series may have further members that aren't given here. A pair of members is compared in the methods that have both. The methods disagree on it if two put it in opposite orders, each by more than any stated margin, and it's otherwise too close to tell if one is within that margin. Signs are counted likewise. A percentage is null where the mean size is within the margin. Agreement between methods doesn't show that they're right.", "quantities": [{"quantity": "the barrier from the lowest earlier minimum on the surface to the saddle, in eV", "methods_and_checks": ["Plane-wave PAW DFT on slabs in VASP 6.6.1, with no zero-point terms. A learned potential proposed the structures, r²SCAN+rVV10 converged them, and any other method is a single point on those. Where 17 saddles from the same search were set against experiments, mostly for small molecules on silicon and metals, r²SCAN+rVV10's energy from the gas was off by 0.38 eV on average (70% of their mean size), and too low in 16. Against seven measured activation energies of eliminations from silanes, halodisilanes and germanes in the gas, r²SCAN+rVV10 with zero-point terms was off by 0.18 eV on average (8%), and missed our mark on the changes between like reactions (0.28 eV off, or about 100% of their mean size). On those molecules ωB97M-V (7%) and CCSD(T) (5%) met our marks. The highest step of one atom's removal didn't predict the measured activation energies of eight whole etches of Si and SiO₂, and missed our mark. Three of those, all by halogens or their atoms, had a stage for which no path to a stable product was found, and the other five were off by 0.8 eV on average (about 80%). These checks, and any counts of repeated searches, are from calculations in our DFT code, another code. The quickest 26 of 28 steps that were searched afresh in both codes had the same sort of outcome, though in one a search found only a part of the path. Their r²SCAN+rVV10 barriers and other energies differed by a mean 0.018 eV (under 2%), and by at most 0.05 eV but for two reaction energies (0.13 and 0.28 eV), whose searches probably found different products. The other 2 weren't compared. RPBE has no dispersion term, so can put a state that dispersion binds, as it does a large adsorbed molecule, far too high. The methods' agreement is therefore also counted without it. A value “on a cluster” is a hybrid's on the slab, corrected to the named method on a cluster that is cut from it, and so isn't independent of that hybrid's."], "members": [{"member": "Ge(100)-(2×1), with one Br on each dimer atom; site 1; (*Ge)₂(*GeBr)GeBr; bond to Br", "note": "Its own record lists a doubt. Its saddle is very loose, or another motion's.", "r²SCAN+rVV10": 1.07, "CCSD(T) on a cluster": 1.29, "HSE06-D3(BJ)": 1.15, "rev-vdW-DF2": 1.03, "RPBE": 0.85, "ωB97M-V on a cluster": 1.26}, {"member": "Si(100)-(2×1), with one Br on each dimer atom; site 1; (*Si)₂(*SiBr)SiBr; bond to Br", "r²SCAN+rVV10": 0.52, "CCSD(T) on a cluster": 0.81, "HSE06-D3(BJ)": 0.69, "rev-vdW-DF2": 0.58, "RPBE": 1.37, "ωB97M-V on a cluster": 0.72}, {"member": "Si(111), with one Br on each top Si atom; site 1; (*Si)₃SiBr; bond to Br", "r²SCAN+rVV10": 1.5, "CCSD(T) on a cluster": 1.81, "HSE06-D3(BJ)": 1.61, "rev-vdW-DF2": 1.44, "RPBE": 2.33, "ωB97M-V on a cluster": 1.67}], "agreement": {"margin": 0.03, "all methods but CCSD(T) on a cluster and RPBE and ωB97M-V on a cluster": {"on_each_member's_sign": {"agree": 3, "disagree": 0}, "on_each_pair's_order": {"agree": 3, "disagree": 0}}, "all methods": {"on_each_member's_sign": {"agree": 3, "disagree": 0}, "on_each_pair's_order": {"agree": 2, "disagree": 1}}, "HSE06-D3(BJ) against r²SCAN+rVV10": {"on_each_member's_sign": {"agree": 3, "disagree": 0}, "on_each_pair's_order": {"agree": 3, "disagree": 0}, "mean_difference": 0.12, "mean_absolute_difference_as_percent_of_the_mean_size": 11.7, "mean_absolute_difference_in_changes_between_members_as_percent_of_their_mean_size": 9.2}, "rev-vdW-DF2 against r²SCAN+rVV10": {"on_each_member's_sign": {"agree": 3, "disagree": 0}, "on_each_pair's_order": {"agree": 3, "disagree": 0}, "mean_difference": -0.0133, "mean_absolute_difference_as_percent_of_the_mean_size": 5.2, "mean_absolute_difference_in_changes_between_members_as_percent_of_their_mean_size": 12.2}, "CCSD(T) on a cluster against r²SCAN+rVV10": {"on_each_member's_sign": {"agree": 3, "disagree": 0}, "on_each_pair's_order": {"agree": 3, "disagree": 0}, "mean_difference": 0.273, "mean_absolute_difference_as_percent_of_the_mean_size": 26.5, "mean_absolute_difference_in_changes_between_members_as_percent_of_their_mean_size": 9.2}, "RPBE against r²SCAN+rVV10": {"on_each_member's_sign": {"agree": 3, "disagree": 0}, "on_each_pair's_order": {"agree": 2, "disagree": 1}, "mean_difference": 0.487, "mean_absolute_difference_as_percent_of_the_mean_size": 61.5, "mean_absolute_difference_in_changes_between_members_as_percent_of_their_mean_size": 109.2}, "ωB97M-V on a cluster against r²SCAN+rVV10": {"on_each_member's_sign": {"agree": 3, "disagree": 0}, "on_each_pair's_order": {"agree": 3, "disagree": 0}, "mean_difference": 0.187, "mean_absolute_difference_as_percent_of_the_mean_size": 18.1, "mean_absolute_difference_in_changes_between_members_as_percent_of_their_mean_size": 3.1}}}, {"quantity": "the largest rise on the whole way from the reactants to the products, any desorption included, in eV", "methods_and_checks": ["Plane-wave PAW DFT on slabs in VASP 6.6.1, with no zero-point terms. A learned potential proposed the structures, r²SCAN+rVV10 converged them, and any other method is a single point on those. Where 17 saddles from the same search were set against experiments, mostly for small molecules on silicon and metals, r²SCAN+rVV10's energy from the gas was off by 0.38 eV on average (70% of their mean size), and too low in 16. Against seven measured activation energies of eliminations from silanes, halodisilanes and germanes in the gas, r²SCAN+rVV10 with zero-point terms was off by 0.18 eV on average (8%), and missed our mark on the changes between like reactions (0.28 eV off, or about 100% of their mean size). On those molecules ωB97M-V (7%) and CCSD(T) (5%) met our marks. The highest step of one atom's removal didn't predict the measured activation energies of eight whole etches of Si and SiO₂, and missed our mark. Three of those, all by halogens or their atoms, had a stage for which no path to a stable product was found, and the other five were off by 0.8 eV on average (about 80%). These checks, and any counts of repeated searches, are from calculations in our DFT code, another code. The quickest 26 of 28 steps that were searched afresh in both codes had the same sort of outcome, though in one a search found only a part of the path. Their r²SCAN+rVV10 barriers and other energies differed by a mean 0.018 eV (under 2%), and by at most 0.05 eV but for two reaction energies (0.13 and 0.28 eV), whose searches probably found different products. The other 2 weren't compared. RPBE has no dispersion term, so can put a state that dispersion binds, as it does a large adsorbed molecule, far too high. The methods' agreement is therefore also counted without it. A value “on a cluster” is a hybrid's on the slab, corrected to the named method on a cluster that is cut from it, and so isn't independent of that hybrid's."], "members": [{"member": "Ge(100)-(2×1), with one Br on each dimer atom; site 1; (*Ge)₂(*GeBr)GeBr; bond to Br", "note": "Its own record lists a doubt. It includes the relay's own desorption.", "r²SCAN+rVV10": 1.72, "CCSD(T) on a cluster": 1.61, "HSE06-D3(BJ)": 1.74, "rev-vdW-DF2": 1.63, "RPBE": 1.22, "ωB97M-V on a cluster": 1.69}, {"member": "Si(100)-(2×1), with one Br on each dimer atom; site 1; (*Si)₂(*SiBr)SiBr; bond to Br", "note": "It includes the relay's own desorption.", "r²SCAN+rVV10": 0.84, "CCSD(T) on a cluster": 0.81, "HSE06-D3(BJ)": 0.88, "rev-vdW-DF2": 0.75, "RPBE": 1.37, "ωB97M-V on a cluster": 0.76}, {"member": "Si(111), with one Br on each top Si atom; site 1; (*Si)₃SiBr; bond to Br", "r²SCAN+rVV10": 1.5, "CCSD(T) on a cluster": 1.81, "HSE06-D3(BJ)": 1.61, "rev-vdW-DF2": 1.44, "RPBE": 2.33, "ωB97M-V on a cluster": 1.67}], "agreement": {"margin": 0.03, "all methods but CCSD(T) on a cluster and RPBE and ωB97M-V on a cluster": {"on_each_member's_sign": {"agree": 3, "disagree": 0}, "on_each_pair's_order": {"agree": 3, "disagree": 0}}, "all methods": {"on_each_member's_sign": {"agree": 3, "disagree": 0}, "on_each_pair's_order": {"agree": 1, "disagree": 2}}, "HSE06-D3(BJ) against r²SCAN+rVV10": {"on_each_member's_sign": {"agree": 3, "disagree": 0}, "on_each_pair's_order": {"agree": 3, "disagree": 0}, "mean_difference": 0.0567, "mean_absolute_difference_as_percent_of_the_mean_size": 4.2, "mean_absolute_difference_in_changes_between_members_as_percent_of_their_mean_size": 10.2}, "rev-vdW-DF2 against r²SCAN+rVV10": {"on_each_member's_sign": {"agree": 3, "disagree": 0}, "on_each_pair's_order": {"agree": 3, "disagree": 0}, "mean_difference": -0.08, "mean_absolute_difference_as_percent_of_the_mean_size": 5.9, "mean_absolute_difference_in_changes_between_members_as_percent_of_their_mean_size": 3.4}, "CCSD(T) on a cluster against r²SCAN+rVV10": {"on_each_member's_sign": {"agree": 3, "disagree": 0}, "on_each_pair's_order": {"agree": 2, "disagree": 1}, "mean_difference": 0.0567, "mean_absolute_difference_as_percent_of_the_mean_size": 11.1, "mean_absolute_difference_in_changes_between_members_as_percent_of_their_mean_size": 47.7}, "RPBE against r²SCAN+rVV10": {"on_each_member's_sign": {"agree": 3, "disagree": 0}, "on_each_pair's_order": {"agree": 1, "disagree": 2}, "mean_difference": 0.287, "mean_absolute_difference_as_percent_of_the_mean_size": 45.8, "mean_absolute_difference_in_changes_between_members_as_percent_of_their_mean_size": 151.1}, "ωB97M-V on a cluster against r²SCAN+rVV10": {"on_each_member's_sign": {"agree": 3, "disagree": 0}, "on_each_pair's_order": {"agree": 2, "disagree": 0, "too_close_to_tell": 1}, "mean_difference": 0.02, "mean_absolute_difference_as_percent_of_the_mean_size": 6.9, "mean_absolute_difference_in_changes_between_members_as_percent_of_their_mean_size": 28.4}}}, {"quantity": "the saddle's energy from the gas, in eV", "methods_and_checks": ["Plane-wave PAW DFT on slabs in VASP 6.6.1, with no zero-point terms. A learned potential proposed the structures, r²SCAN+rVV10 converged them, and any other method is a single point on those. Where 17 saddles from the same search were set against experiments, mostly for small molecules on silicon and metals, r²SCAN+rVV10's energy from the gas was off by 0.38 eV on average (70% of their mean size), and too low in 16. Against seven measured activation energies of eliminations from silanes, halodisilanes and germanes in the gas, r²SCAN+rVV10 with zero-point terms was off by 0.18 eV on average (8%), and missed our mark on the changes between like reactions (0.28 eV off, or about 100% of their mean size). On those molecules ωB97M-V (7%) and CCSD(T) (5%) met our marks. The highest step of one atom's removal didn't predict the measured activation energies of eight whole etches of Si and SiO₂, and missed our mark. Three of those, all by halogens or their atoms, had a stage for which no path to a stable product was found, and the other five were off by 0.8 eV on average (about 80%). These checks, and any counts of repeated searches, are from calculations in our DFT code, another code. The quickest 26 of 28 steps that were searched afresh in both codes had the same sort of outcome, though in one a search found only a part of the path. Their r²SCAN+rVV10 barriers and other energies differed by a mean 0.018 eV (under 2%), and by at most 0.05 eV but for two reaction energies (0.13 and 0.28 eV), whose searches probably found different products. The other 2 weren't compared. RPBE has no dispersion term, so can put a state that dispersion binds, as it does a large adsorbed molecule, far too high. The methods' agreement is therefore also counted without it. A value “on a cluster” is a hybrid's on the slab, corrected to the named method on a cluster that is cut from it, and so isn't independent of that hybrid's."], "members": [{"member": "Ge(100)-(2×1), with one Br on each dimer atom; site 1; (*Ge)₂(*GeBr)GeBr; bond to Br", "note": "Its own record lists a doubt. Its saddle is very loose, or another motion's.", "r²SCAN+rVV10": 0.06, "CCSD(T) on a cluster": 0.46, "HSE06-D3(BJ)": 0.3, "rev-vdW-DF2": 0.14, "RPBE": 1.22, "ωB97M-V on a cluster": 0.37}, {"member": "Si(100)-(2×1), with one Br on each dimer atom; site 1; (*Si)₂(*SiBr)SiBr; bond to Br", "r²SCAN+rVV10": -0.11, "CCSD(T) on a cluster": 0.3, "HSE06-D3(BJ)": 0.12, "rev-vdW-DF2": 0.01, "RPBE": 1.23, "ωB97M-V on a cluster": 0.19}, {"member": "Si(111), with one Br on each top Si atom; site 1; (*Si)₃SiBr; bond to Br", "r²SCAN+rVV10": 0.96, "CCSD(T) on a cluster": 1.36, "HSE06-D3(BJ)": 1.13, "rev-vdW-DF2": 0.95, "RPBE": 2.24, "ωB97M-V on a cluster": 1.21}], "agreement": {"margin": 0.03, "all methods but CCSD(T) on a cluster and RPBE and ωB97M-V on a cluster": {"on_each_member's_sign": {"agree": 2, "disagree": 1}, "on_each_pair's_order": {"agree": 3, "disagree": 0}}, "all methods": {"on_each_member's_sign": {"agree": 2, "disagree": 1}, "on_each_pair's_order": {"agree": 2, "disagree": 0, "too_close_to_tell": 1}}, "HSE06-D3(BJ) against r²SCAN+rVV10": {"on_each_member's_sign": {"agree": 2, "disagree": 1}, "on_each_pair's_order": {"agree": 3, "disagree": 0}, "mean_difference": 0.213, "mean_absolute_difference_as_percent_of_the_mean_size": 56.6, "mean_absolute_difference_in_changes_between_members_as_percent_of_their_mean_size": 6.5}, "rev-vdW-DF2 against r²SCAN+rVV10": {"on_each_member's_sign": {"agree": 2, "disagree": 0, "too_close_to_tell": 1}, "on_each_pair's_order": {"agree": 3, "disagree": 0}, "mean_difference": 0.0633, "mean_absolute_difference_as_percent_of_the_mean_size": 18.6, "mean_absolute_difference_in_changes_between_members_as_percent_of_their_mean_size": 12.1}, "CCSD(T) on a cluster against r²SCAN+rVV10": {"on_each_member's_sign": {"agree": 2, "disagree": 1}, "on_each_pair's_order": {"agree": 3, "disagree": 0}, "mean_difference": 0.403, "mean_absolute_difference_as_percent_of_the_mean_size": 107.1, "mean_absolute_difference_in_changes_between_members_as_percent_of_their_mean_size": 0.9}, "RPBE against r²SCAN+rVV10": {"on_each_member's_sign": {"agree": 2, "disagree": 1}, "on_each_pair's_order": {"agree": 2, "disagree": 0, "too_close_to_tell": 1}, "mean_difference": 1.26, "mean_absolute_difference_as_percent_of_the_mean_size": 334.5, "mean_absolute_difference_in_changes_between_members_as_percent_of_their_mean_size": 16.8}, "ωB97M-V on a cluster against r²SCAN+rVV10": {"on_each_member's_sign": {"agree": 2, "disagree": 1}, "on_each_pair's_order": {"agree": 3, "disagree": 0}, "mean_difference": 0.287, "mean_absolute_difference_as_percent_of_the_mean_size": 76.1, "mean_absolute_difference_in_changes_between_members_as_percent_of_their_mean_size": 5.6}}}, {"quantity": "the adsorption energy, in eV", "methods_and_checks": ["Plane-wave PAW DFT on slabs in VASP 6.6.1, with no zero-point terms. A learned potential proposed the structures, r²SCAN+rVV10 converged them, and any other method is a single point on those. Where 17 saddles from the same search were set against experiments, mostly for small molecules on silicon and metals, r²SCAN+rVV10's energy from the gas was off by 0.38 eV on average (70% of their mean size), and too low in 16. Against seven measured activation energies of eliminations from silanes, halodisilanes and germanes in the gas, r²SCAN+rVV10 with zero-point terms was off by 0.18 eV on average (8%), and missed our mark on the changes between like reactions (0.28 eV off, or about 100% of their mean size). On those molecules ωB97M-V (7%) and CCSD(T) (5%) met our marks. The highest step of one atom's removal didn't predict the measured activation energies of eight whole etches of Si and SiO₂, and missed our mark. Three of those, all by halogens or their atoms, had a stage for which no path to a stable product was found, and the other five were off by 0.8 eV on average (about 80%). These checks, and any counts of repeated searches, are from calculations in our DFT code, another code. The quickest 26 of 28 steps that were searched afresh in both codes had the same sort of outcome, though in one a search found only a part of the path. Their r²SCAN+rVV10 barriers and other energies differed by a mean 0.018 eV (under 2%), and by at most 0.05 eV but for two reaction energies (0.13 and 0.28 eV), whose searches probably found different products. The other 2 weren't compared. RPBE has no dispersion term, so can put a state that dispersion binds, as it does a large adsorbed molecule, far too high. The methods' agreement is therefore also counted without it. A value “on a cluster” is a hybrid's on the slab, corrected to the named method on a cluster that is cut from it, and so isn't independent of that hybrid's."], "members": [{"member": "Ge(100)-(2×1), with one Br on each dimer atom; site 1; (*Ge)₂(*GeBr)GeBr; bond to Br", "note": "Its own record lists a doubt.", "r²SCAN+rVV10": -1.01, "CCSD(T) on a cluster": -0.83, "HSE06-D3(BJ)": -0.85, "rev-vdW-DF2": -0.89, "RPBE": 0.37, "ωB97M-V on a cluster": -0.9}, {"member": "Si(100)-(2×1), with one Br on each dimer atom; site 1; (*Si)₂(*SiBr)SiBr; bond to Br", "r²SCAN+rVV10": -0.63, "CCSD(T) on a cluster": -0.51, "HSE06-D3(BJ)": -0.57, "rev-vdW-DF2": -0.57, "RPBE": -0.14, "ωB97M-V on a cluster": -0.53}, {"member": "Si(111), with one Br on each top Si atom; site 1; (*Si)₃SiBr; bond to Br", "r²SCAN+rVV10": -0.54, "CCSD(T) on a cluster": -0.44, "HSE06-D3(BJ)": -0.48, "rev-vdW-DF2": -0.49, "RPBE": -0.09, "ωB97M-V on a cluster": -0.46}], "agreement": {"margin": 0.03, "all methods but CCSD(T) on a cluster and RPBE and ωB97M-V on a cluster": {"on_each_member's_sign": {"agree": 3, "disagree": 0}, "on_each_pair's_order": {"agree": 3, "disagree": 0}}, "all methods": {"on_each_member's_sign": {"agree": 2, "disagree": 1}, "on_each_pair's_order": {"agree": 1, "disagree": 2}}, "HSE06-D3(BJ) against r²SCAN+rVV10": {"on_each_member's_sign": {"agree": 3, "disagree": 0}, "on_each_pair's_order": {"agree": 3, "disagree": 0}, "mean_difference": 0.0933, "mean_absolute_difference_as_percent_of_the_mean_size": 12.8, "mean_absolute_difference_in_changes_between_members_as_percent_of_their_mean_size": 21.3}, "rev-vdW-DF2 against r²SCAN+rVV10": {"on_each_member's_sign": {"agree": 3, "disagree": 0}, "on_each_pair's_order": {"agree": 3, "disagree": 0}, "mean_difference": 0.0767, "mean_absolute_difference_as_percent_of_the_mean_size": 10.6, "mean_absolute_difference_in_changes_between_members_as_percent_of_their_mean_size": 14.9}, "CCSD(T) on a cluster against r²SCAN+rVV10": {"on_each_member's_sign": {"agree": 3, "disagree": 0}, "on_each_pair's_order": {"agree": 3, "disagree": 0}, "mean_difference": 0.133, "mean_absolute_difference_as_percent_of_the_mean_size": 18.3, "mean_absolute_difference_in_changes_between_members_as_percent_of_their_mean_size": 17.0}, "RPBE against r²SCAN+rVV10": {"on_each_member's_sign": {"agree": 2, "disagree": 1}, "on_each_pair's_order": {"agree": 1, "disagree": 2}, "mean_difference": 0.773, "mean_absolute_difference_as_percent_of_the_mean_size": 106.4, "mean_absolute_difference_in_changes_between_members_as_percent_of_their_mean_size": 197.9}, "ωB97M-V on a cluster against r²SCAN+rVV10": {"on_each_member's_sign": {"agree": 3, "disagree": 0}, "on_each_pair's_order": {"agree": 3, "disagree": 0}, "mean_difference": 0.0967, "mean_absolute_difference_as_percent_of_the_mean_size": 13.3, "mean_absolute_difference_in_changes_between_members_as_percent_of_their_mean_size": 6.4}}}, {"quantity": "the reaction energy, in eV", "methods_and_checks": ["Plane-wave PAW DFT on slabs in VASP 6.6.1, with no zero-point terms. A learned potential proposed the structures, r²SCAN+rVV10 converged them, and any other method is a single point on those. Where 17 saddles from the same search were set against experiments, mostly for small molecules on silicon and metals, r²SCAN+rVV10's energy from the gas was off by 0.38 eV on average (70% of their mean size), and too low in 16. Against seven measured activation energies of eliminations from silanes, halodisilanes and germanes in the gas, r²SCAN+rVV10 with zero-point terms was off by 0.18 eV on average (8%), and missed our mark on the changes between like reactions (0.28 eV off, or about 100% of their mean size). On those molecules ωB97M-V (7%) and CCSD(T) (5%) met our marks. The highest step of one atom's removal didn't predict the measured activation energies of eight whole etches of Si and SiO₂, and missed our mark. Three of those, all by halogens or their atoms, had a stage for which no path to a stable product was found, and the other five were off by 0.8 eV on average (about 80%). These checks, and any counts of repeated searches, are from calculations in our DFT code, another code. The quickest 26 of 28 steps that were searched afresh in both codes had the same sort of outcome, though in one a search found only a part of the path. Their r²SCAN+rVV10 barriers and other energies differed by a mean 0.018 eV (under 2%), and by at most 0.05 eV but for two reaction energies (0.13 and 0.28 eV), whose searches probably found different products. The other 2 weren't compared. RPBE has no dispersion term, so can put a state that dispersion binds, as it does a large adsorbed molecule, far too high. The methods' agreement is therefore also counted without it. A value “on a cluster” is a hybrid's on the slab, corrected to the named method on a cluster that is cut from it, and so isn't independent of that hybrid's."], "members": [{"member": "Ge(100)-(2×1), with one Br on each dimer atom; site 1; (*Ge)₂(*GeBr)GeBr; bond to Br", "note": "Its own record lists a doubt.", "r²SCAN+rVV10": 0.71, "CCSD(T) on a cluster": 0.78, "HSE06-D3(BJ)": 0.88, "rev-vdW-DF2": 0.74, "RPBE": 0.56, "ωB97M-V on a cluster": 0.79}, {"member": "Si(100)-(2×1), with one Br on each dimer atom; site 1; (*Si)₂(*SiBr)SiBr; bond to Br", "r²SCAN+rVV10": 0.12, "CCSD(T) on a cluster": 0.22, "HSE06-D3(BJ)": 0.32, "rev-vdW-DF2": 0.18, "RPBE": 0.0, "ωB97M-V on a cluster": 0.23}, {"member": "Si(111), with one Br on each top Si atom; site 1; (*Si)₃SiBr; bond to Br", "r²SCAN+rVV10": 0.06, "CCSD(T) on a cluster": 0.18, "HSE06-D3(BJ)": 0.27, "rev-vdW-DF2": 0.13, "RPBE": -0.11, "ωB97M-V on a cluster": 0.18}], "agreement": {"margin": 0.03, "all methods but CCSD(T) on a cluster and RPBE and ωB97M-V on a cluster": {"on_each_member's_sign": {"agree": 3, "disagree": 0}, "on_each_pair's_order": {"agree": 3, "disagree": 0}}, "all methods": {"on_each_member's_sign": {"agree": 1, "disagree": 1, "too_close_to_tell": 1}, "on_each_pair's_order": {"agree": 3, "disagree": 0}}, "HSE06-D3(BJ) against r²SCAN+rVV10": {"on_each_member's_sign": {"agree": 3, "disagree": 0}, "on_each_pair's_order": {"agree": 3, "disagree": 0}, "mean_difference": 0.193, "mean_absolute_difference_as_percent_of_the_mean_size": 65.2, "mean_absolute_difference_in_changes_between_members_as_percent_of_their_mean_size": 6.2}, "rev-vdW-DF2 against r²SCAN+rVV10": {"on_each_member's_sign": {"agree": 3, "disagree": 0}, "on_each_pair's_order": {"agree": 3, "disagree": 0}, "mean_difference": 0.0533, "mean_absolute_difference_as_percent_of_the_mean_size": 18.0, "mean_absolute_difference_in_changes_between_members_as_percent_of_their_mean_size": 6.2}, "CCSD(T) on a cluster against r²SCAN+rVV10": {"on_each_member's_sign": {"agree": 3, "disagree": 0}, "on_each_pair's_order": {"agree": 3, "disagree": 0}, "mean_difference": 0.0967, "mean_absolute_difference_as_percent_of_the_mean_size": 32.6, "mean_absolute_difference_in_changes_between_members_as_percent_of_their_mean_size": 7.7}, "RPBE against r²SCAN+rVV10": {"on_each_member's_sign": {"agree": 1, "disagree": 1, "too_close_to_tell": 1}, "on_each_pair's_order": {"agree": 3, "disagree": 0}, "mean_difference": -0.147, "mean_absolute_difference_as_percent_of_the_mean_size": 49.4, "mean_absolute_difference_in_changes_between_members_as_percent_of_their_mean_size": 7.7}, "ωB97M-V on a cluster against r²SCAN+rVV10": {"on_each_member's_sign": {"agree": 3, "disagree": 0}, "on_each_pair's_order": {"agree": 3, "disagree": 0}, "mean_difference": 0.103, "mean_absolute_difference_as_percent_of_the_mean_size": 34.8, "mean_absolute_difference_in_changes_between_members_as_percent_of_their_mean_size": 6.2}}}]}